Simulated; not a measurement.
{"formula": "NdBi2O4Br", "space_group": "P4/mmm", "property": "relaxed structure and formation energy", "method": {"name": "r²SCAN", "program": "our DFT code", "known_error": "On compounds of trivalent lanthanides with 4f in the core in our tests, it missed measured volumes by 1.5% and five formation enthalpies by 0.1 eV per atom on average. Its competing phases and elements may have used any of our builds. Put on one zero, their energies agreed within 0.13 meV per atom in nine of ten, but about one magnetic run in fifty ended in another state."}, "notes": ["A learned potential took the relaxation's first steps, and DFT finished it. No distortion of lower symmetry was looked for, except any that an order of spins or orbitals brings, so the crystal may be unstable against one.", "The values with spin–orbit coupling rest on a further run, with no atom moved. All the others leave it out. In our tests on four compounds of Pb, formation energies lay 0.12 eV per atom below measured enthalpies on average without the coupling, and 0.03 below with it.", "The hull is built from a list of measured and predicted phases of these elements, in the same method. Most of those were relaxed by a learned potential and then loosely by DFT, which in a few left the potential's cell as it was.", "Our list of phases has no other structure of this formula, so none was compared.", "Nd is calculated as trivalent, with its 4f electrons held in the core, so their moment and levels are left out. Its PAW file is pslibrary's, regenerated with an added f projector that was set by agreement with VASP.", "Holding 4f in the core leaves false steps in formation energy from one lanthanide to the next. In our tests against measurement, and relative to La₂O₃, the sesquioxides in plain r²SCAN are bound too weakly by 0.4 eV for each Pr, 0.25 for Nd and 0.1 for Sm, and too strongly by up to 0.1 for Tb to Er and 0.2 for Tm. Gd's and Lu's, with 4f in the valence, are 0.15 and 0.2 too weak on that scale. The steps are smaller in alloys. The energy above the hull mostly cancels these steps. A frozen 4f shell overstates the lanthanides' contraction. In our r²SCAN tests against measured cells, insulators' volumes were typically 2% too large with Pr or Nd and 1 to 2% too small with Dy to Tm, against 0.5% too large with Y, La or Lu.", "The gap in r²SCAN is typically 20 to 30% too narrow, by our tests.", "With spin–orbit coupling a gap in r²SCAN is usually too narrow, so it needn't be nearer the real one than the gap without.", "Its values with spin–orbit coupling are our DFT code's without it, plus the changes that VASP finds in r²SCAN, since our DFT code can't add it with our PAW files that hold 4f electrons in the core."], "values": {"formation_energy_eV_per_atom": -2.112, "energy_above_hull_meV_per_atom": 0, "band_gap_eV": 1.66, "gap_is_direct": false, "least_direct_gap_eV": 2.17, "density_g_per_cm3": 8.06, "volume_Å3_per_atom": 18.18, "magnetic_order_without_4f_moments": "none", "formation_energy_with_spin_orbit_eV_per_atom": -2.02, "band_gap_with_spin_orbit_eV": 1.49, "least_direct_gap_with_spin_orbit_eV": 2.03, "dimensions_of_bonding": 3, "is_polar": false, "nearest_neighbours_Å": {"Bi–O": 2.25, "Nd–O": 2.46, "Bi–Br": 3.51}, "neighbours": {"Nd": "8 O at 2.46 Å [NdO₈ cube]", "Bi": "4 O at 2.25 Å and 4 Br at 3.51 Å", "O": "2 Bi at 2.25 Å and 2 Nd at 2.46 Å", "Br": "8 Bi at 3.51 Å"}, "shortest_distances_of_other_pairs_Å": {"Nd–Bi": 3.77, "Nd–Nd": 3.95, "Bi–Bi": 3.95}, "lowest_mixture_of_other_formulas": [{"formula": "Nd3Bi5O12", "space_group": "I-43m", "share_of_atoms": 0.455, "formation_energy_eV_per_atom": -2.226, "structure_is_by_analogy": true}, {"formula": "Bi4O5Br2", "space_group": "P2_1", "share_of_atoms": 0.375, "formation_energy_eV_per_atom": -1.297, "structure_is_from": "the Materials Project"}, {"formula": "NdOBr", "space_group": "P4/nmm", "share_of_atoms": 0.171, "formation_energy_eV_per_atom": -3.17, "structure_is_from": "the Materials Project"}], "energy_above_that_mixture_meV_per_atom": -74}, "measured": ["Measured at an unlisted temperature: a = 3.927 Å and c = 9.219 Å (Schmidt et al., Zeitschrift für anorganische und allgemeine Chemie 626, 125, 2000; COD 1526511). The relaxed volume is 2.3% larger. In the measured cell, the relaxed fractional coordinates put every atom within 0.04 Å of its measured place.", "Measured: volume 17.78 Å³/atom (diffraction)."], "structure": {"cell": {"a": 3.945, "c": 9.344}, "sites": [["Nd", "1a", 0, 0, 0], ["Bi", "2h", 0.5, 0.5, 0.272], ["O", "4i", 0, 0.5, 0.1571], ["Br", "1b", 0, 0, 0.5]], "relaxed_in": "r²SCAN", "before_relaxation": {"source": "a measured one from the Crystallography Open Database", "space_group": "P4/mmm", "cell": {"a": 3.927, "c": 9.219}, "sites": [["Nd", "1a", 0, 0, 0], ["Bi", "2h", 0.5, 0.5, 0.2758], ["O", "4i", 0, 0.5, 0.161], ["Br", "1b", 0, 0, 0.5]]}}, "notes_on_the_results": {"notes": ["Through its 8 O, Nd shares edges with 4 Nd and 8 Bi. Through its 4 O and 4 Br, Bi shares faces with 5 Bi, edges with 4 Nd and 4 Bi, and corners with 8 Bi.", "The formation energy is relative to double hcp Nd, rhombohedral Bi, O₂ molecules and solid Br₂.", "The relaxed crystal is itself among the listed phases, one from the Materials Project, and the Materials Project or the COD lists a sample in its space group.", "No moments survive from a start with parallel spins.", "The band gap is indirect, from R to Γ. The least direct gap lies at Γ.", "In VASP's r²SCAN, the gap with spin–orbit coupling is 1.48 eV, against 1.65 eV without it. Its band edges weren't searched for again with spin–orbit coupling, so its gap with that may be too wide."]}, "run_times": {"relaxation_and_ground_state": ["Our DFT code, r²SCAN single point (8 atoms, 64 k-points, spin-polarised): 7 s on 4 vCPUs (AMD EPYC).", "Our DFT code, r²SCAN relaxation, 2 runs (8 atoms): 9 s (64 k-points, 6 steps) and 13 s (256 k-points, 4 steps) on 4 vCPUs (AMD EPYC).", "Our DFT code, r²SCAN single point with band energies, 2 runs (8 atoms, 64 k-points): 7 s (bands at 63 k-points) and 8 s (bands at 14 k-points) on 4 vCPUs (AMD EPYC)."]}}